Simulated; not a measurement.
{"formula": "Al", "space_group": "Fm-3m", "property": "relaxed structure and formation energy", "method": {"name": "r²SCAN", "program": "dft", "known_error": "On elements in our tests, it missed measured volumes by 1.5% on average."}, "notes": ["A learned potential took the relaxation's first steps, and DFT finished it. No distortion of lower symmetry was looked for, except any that an order of spins or orbitals brings, so the crystal may be unstable against one.", "The hull is built from a list of measured and predicted phases of these elements, in the same method. Most of those were relaxed by a learned potential and then loosely by DFT, which in a few left the potential's cell as it was.", "The states at the Fermi level are averaged over about 0.1 eV.", "The formation energy is relative to fcc Al."], "caution": "Some of these results are doubtful; see the notes after them.", "structure": {"cell": {"a": 3.993}, "sites": [["Al", "4a", 0, 0, 0]], "relaxed_in": "r²SCAN", "before_relaxation": {"source": "a measured one from the Crystallography Open Database", "space_group": "Fm-3m", "cell": {"a": 4.05}, "sites": [["Al", "4a", 0, 0, 0]]}}, "values": {"formation_energy_eV_per_atom": 0.0, "energy_above_hull_meV_per_atom": 0, "cohesive_energy_eV_per_atom": 3.59, "band_gap_eV": 0.0, "states_at_fermi_level_per_eV_per_atom": 0.37, "unenhanced_sommerfeld_coefficient_mJ_per_K2_per_mol_of_atoms": 0.88, "density_g_per_cm3": 2.82, "volume_Å3_per_atom": 15.91, "magnetic_order": "none", "dimensions_of_bonding": 3, "is_polar": false, "nearest_neighbours_Å": {"Al–Al": 2.82}, "neighbours": {"Al": "12 Al at 2.82 Å [cuboctahedron]"}}, "measured": ["Measured at 298 K: a = 4.050 Å (Straumanis, Journal of Applied Physics, 1949; COD 9012002). The relaxed volume is 4.2% smaller.", "The measured cohesive energy is 3.43 eV per atom, with the zero-point energy taken out (quoted by Jana and Śmiga, arXiv:2611.38481, 2026).", "The measured positron lifetime in the perfect crystal is 165 ps (quoted by Zhang et al., arXiv:1505.00340, 2015).", "The measured positron lifetime in a vacancy of Al is 246 ps, by positron annihilation, on a quenched single crystal (Cotterill et al., Journal of Physics F Metal Physics, 1972).", "The measured bulk modulus is 75.9 GPa, from the elastic constants (assessed by Ledbetter, International Journal of Thermophysics, 1991).", "The measured isotropic shear modulus is 26.1 GPa (quoted by Zhang et al., arXiv:cond-mat/0406609, 2004).", "The measured isotropic Poisson's ratio is 0.34 (quoted by Darmaev et al., Physics of the Solid State, 2022).", "The measured hardness is 0.164 GPa, a Vickers hardness (quoted by Temesi et al., Materials, 2024).", "The measured longitudinal speed of sound is 6.42 km/s, at room temperature, on rolled metal (quoted by Wikipedia).", "The measured transverse speed of sound is 3.12 km/s, by resonant ultrasound spectroscopy, on an annealed polycrystal (Espinoza et al., Materials, 2018).", "The measured Debye temperature is 428 K, in the low-temperature limit (quoted by Chen and Sundman, Acta Materialia, 2001).", "The measured melting point is 933 K (assessed by Stimson, Journal of Research of the National Bureau of Standards A: Physics and Chemistry, 1961).", "The measured heat capacity is 24.4 J/(K·mol of atoms), at 298.15 K (quoted by the CRC Handbook of Chemistry and Physics, 2000).", "The measured standard entropy is 28.3 J/(K·mol of atoms), at 298.15 K (quoted by the CRC Handbook of Chemistry and Physics, 2000).", "The measured linear thermal expansion is 23 × 10⁻⁶/K, at 293 K, from a compilation of the literature (assessed by Corruccini and Gniewek, NBS Monograph 29, 1961).", "The measured Grüneisen parameter is 2.2, from expansion, compressibility and heat capacity (assessed by Murali et al., arXiv:1504.03537, 2015).", "The measured resistivity is 2.66 μΩ cm, extrapolated to zero copper from dilute Al–Cu alloys, at room temperature, by eddy-current measurement, on castings (Chao and Karnesky, arXiv:1601.02279, 2016).", "The measured plasma energy is 12.5 eV, by fitting optical data (quoted by Prandini et al., arXiv:1906.06942, 2019).", "The measured electron–phonon coupling is 0.42, by superconducting tunnelling (quoted by Savrasov and Savrasov, arXiv:cond-mat/9604124, 1996).", "The measured superconducting critical temperature is 1.2 K (quoted by Xing et al., arXiv:1310.7405, 2013).", "The measured Sommerfeld coefficient is 1.35 mJ/K² per mole of formula units, from the low-temperature heat capacity (quoted by Khuntia et al., arXiv:1809.08096, 2018).", "The measured work function is 4.41 eV, on the (100) face, by photoelectric measurement in ultrahigh vacuum (quoted by Faleev et al., arXiv:0911.0088, 2009).", "The measured work function is 4.28 eV, on the (110) face, by photoelectric measurement in ultrahigh vacuum (quoted by Faleev et al., arXiv:0911.0088, 2009).", "The measured work function is 4.24 eV, on the (111) face, by photoelectric measurement in ultrahigh vacuum (quoted by Faleev et al., arXiv:0911.0088, 2009).", "The measured change of volume on melting is 6.48%, from the melting curve's slope, on 99.999% pure metal (Garnier et al., arXiv:cond-mat/0403556, 2004).", "The measured formation enthalpy of a vacancy is 0.66 eV, by positron annihilation (quoted from Kraftmakher's compilation).", "The measured activation energy for migration of its Al atoms is 1.31 eV, for self-diffusion, including the formation of vacancies, from 360 to 480 K (quoted by Hachet and Sauvage, arXiv:2209.14623, 2022).", "Another published value of the activation energy for migration of its Al atoms is 0.61 eV, for a jump into a vacancy (quoted by Clouet and Nastar, arXiv:cond-mat/0402505, 2004).", "The measured elastic constants are C₁₁ = 106.8 GPa, C₁₂ = 60.4 GPa and C₄₄ = 28.3 GPa, at room temperature, on a single crystal (quoted by Yousefpour and Bhattacharya, arXiv:2612.09144, 2026).", "Zero-point motion, which a calculated cohesive energy leaves out, lowers the real one.", "Measured: band gap 0 eV (a metal, no gap).", "Measured: cohesive energy 3.36 eV per atom (fcc).", "Measured: cohesive energy 326 kJ/mol, or 3.38 eV per atom (fcc, heat of atomization).", "Measured: cohesive energy 3.36 eV per atom (sublimation energy).", "Measured: density 2.7 g/cm³ (fcc).", "Measured: density 2.7 g/cm³ (cubic, 293 K).", "Measured: density 2.7 g/cm³ (cast).", "Measured: volume 16.41 Å³/atom (diffraction).", "Measured: volume 16.60 Å³/atom (diffraction)."], "notes_on_the_results": {"notes": ["Learned potentials relaxed some other structures of this formula and put them higher, and DFT didn't calculate them, so one may still be lower. The nearest are in space groups P6_3/mmc and Im-3m, and are estimated to lie about 20 and 110 meV per atom higher.", "The relaxed crystal is itself among the listed phases, one from the Materials Project, and the Materials Project or the COD lists a sample in its space group.", "No moments survive from a start with parallel spins."]}, "run_times": {"relaxation_and_ground_state": ["r²SCAN single point (1 atom, 8×8×8 k-mesh, spin-polarised): 1 s on 4 vCPUs (Intel Xeon).", "r²SCAN relaxation, 2 runs (1 atom): 3 s (18×18×18 k-mesh, 3 steps) and 4 s (23×23×23 k-mesh, 4 steps) on 4 vCPUs (Intel Xeon).", "r²SCAN single point with band energies (1 atom, 14×14×14 k-mesh, bands at 376 k-points): 1 s on 4 vCPUs (Intel Xeon).", "Together these used 36 vCPU-seconds."]}}